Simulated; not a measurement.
{"molecule": "V(NtBu)H3", "what": "How (tert-butylimido)trihydridovanadium ionises, takes up an electron and breaks into ions, in the gas", "formula": "C4H12NV", "ligands": {"NtBu": "tert-butylimido"}, "about": "Each species is calculated as one molecule in vacuum, in its lowest form found. Molecules are chosen to fill series, and some have never been made.", "series": ["The ions of M(NtBu)H3, in the gas", "The ions of V(NtBu)X3, in the gas", "Ions by the loss of NtBu from M(NtBu)H3, in the gas", "Ions by the loss of NtBu from V(NtBu)X3, in the gas", "Ions by the loss of H from M(NtBu)H3, in the gas", "Ions by the loss of X from V(NtBu)X3, in the gas"], "method": {"program": "PySCF 2.15.1, with density fitting. Our own code converges most of its orbitals, by direct minimisation, moves the atoms, and does some of its sums in a faster order.", "structures": "Relaxed in ωB97X-D3(BJ) and def2-TZVP (def2-SVP on C and H past 12 atoms), with core potentials beyond Kr, and with diffuse s and p functions for an anion. Differences of its forces gave the harmonic vibrations. Hirshfeld's charges and spins rest on spherical, spin-restricted Hartree–Fock atoms in their ground configurations, with fractional fillings.", "search": "A neutral's shapes, conformers and spins were searched with the learned potential OrbMol-v2, and then with DFT. Each ion was relaxed in its likely spins, first in def2-SVP, from the neutral's structure, from forms that the potential proposed and, with up to 8 atoms, from stretched and bent ones. It's the lowest form that any start reached, even if its bonds changed. Other isomers weren't searched for, and may lie lower.", "energies": "Differences of single points on those structures, with all electrons and scalar relativity (X2C), in x2c-TZVPPall with diffuse s, p and d functions (on H, x2c-TZVPall with a diffuse s). Each electronic state is the lowest found in ωB97X-D3(BJ), and the other methods start from it. Open shells are unrestricted, and so is a singlet where that was found to lower it. The main method is ωB97M-V, whose VV10 term is added after convergence, and B2GP-PLYP is a double hybrid. Each species has the spin that is lowest in ωB97M-V, unless all three other functionals put another lower. PBE0, and r²SCAN more so, tend to spread a hole or an extra electron too widely, which makes such ions too stable. An anion counts only if it holds its electron, in ωB97M-V and at its own structure, since the energy of one that doesn't depends on the basis.", "CCSD(T)": "On BHandHLYP's determinant of the same state, in x2c-QZVPPall with diffuse s to f functions (on H, x2c-TZVPPall with diffuse s and p). The empty orbitals are cut to the natural ones with fillings over about 10⁻⁴, and MP2 adds the rest. The valence is correlated, with the outer core of groups 1 to 12 and the filled d shell of groups 13 and 14. It isn't extrapolated to a complete basis.", "shared_terms": "Every method's value includes the same spin–orbit shift, from two-component X2C with Boettger's screening, in a split-valence basis, with 30% exact and 70% non-collinear Slater exchange, whose spin part is scaled where a transition metal's spin would otherwise change. In tests that scaling itself lowered a state by up to 0.14 eV (2% of an ionisation energy), and which states had it isn't recorded. The shift can also miss much of a degenerate level's lowering, which matters most in small radicals of heavy metals. Adiabatic values and thresholds are for 0 K, with the same unscaled zero-point energies. Vertical ones have none. An affinity is positive where the anion lies below the neutral.", "neutrals_whose_search_was_refined_in_PBE0-D3(BJ)_in_dft": ["V(NtBu)H3", "VH3", "V(NtBu)H2"]}, "checks_against_measurements": ["On 24 measured vertical ionisation energies of transition metals' compounds (d⁰ and d¹⁰ halides and oxides, metallocenes and two carbonyls), ωB97M-V is off by a mean of 0.22 eV (2.3%), which passes the limit of 5% that was set beforehand, as do its trends. It had no case like this one, so this counts as unchecked.", "On 23 measured adiabatic ionisation energies of transition metals' compounds (small oxides, carbonyls, Cp compounds and three monofluorides), ωB97M-V is off by a mean of 0.22 eV (2.9%), which passes the limit of 5% that was set beforehand, as do its trends. It had no case like this one, so this counts as unchecked.", "On 36 measured adiabatic electron affinities of transition metals' compounds (mostly oxides and carbonyls, with only two halides), ωB97M-V is off by a mean of 0.20 eV (9.8%), which passes the limit of 12% that was set beforehand, as do its trends. It had no case like this one, so this counts as unchecked.", "On 14 measured vertical detachment energies (two thirds of them of metal halides' closed-shell anions), ωB97M-V is off by a mean of 0.13 eV (2.7%), but that is too few to judge. It gave no value for 1 more. Its mean signed error is -2.0%, and its largest is 0.22 eV. Its differences between related molecules are 17% off, and 5 of the 5 that are clearly not zero have the right sign. The other methods' mean errors are PBE0-D3(BJ) 11.1% on 14, r²SCAN-D4 15.0% on 14, B2GP-PLYP-D3(BJ) 5.4% on 14, CCSD(T) 1.2% on 14.", "On 16 measured thresholds of dissociative ionisation (of halomethanes, three hydrides and three carbonyls), ωB97M-V is off by a mean of 0.25 eV (2.1%), which passes the limit of 3% that was set beforehand, as do its trends. It had no case like this one, so this counts as unchecked.", "Vertical affinities and the other thresholds have no check of their own."], "check_of_the_search": "120 of these molecules, of up to 25 atoms, were drawn at random and calculated again from other starts, with twice the search. Of 63 main-group ones, 59 kept their ionisation energies and adiabatic affinity within 0.05 eV (about 0.5% of an ionisation energy), and in 1 a value changed by over 0.2 eV or only one search found the ion. Of 57 with a transition metal, 54 kept their ionisation energies and adiabatic affinity within 0.05 eV (about 0.5% of an ionisation energy), and in none a value changed by over 0.2 eV or only one search found the ion.", "check_in_a_second_code": "Psi4 1.11 repeated ωB97M-V's single points for 56 small molecules drawn at random, from its own first guess and with no search for the electronic state. Of 99 adiabatic ionisation energies and affinities, 88 agree within 0.02 eV (about 0.2% of an ionisation energy, or 1% of an affinity), and 9 differ by over 0.1 eV. In 8 of those Psi4's total energies are the higher, as they would be if it stopped in a higher state. The median difference is 0.3 meV. ", "doubts": ["Some of these results are doubtful; see the notes after them."], "ionisation": {"vertical_ionisation_energy": {"eV": {"ωB97M-V": 9.98, "PBE0-D3(BJ)": 9.83, "r²SCAN-D4": 9.77, "B2GP-PLYP-D3(BJ)": 10.65, "CCSD(T)": 10.39}, "agreement": "They agree on its sign, and span 0.88 eV (9% of ωB97M-V's).", "of_which_eV": {"spin–orbit": 0.0}}, "adiabatic_ionisation_energy": {"the_ion_is": "rearranged", "eV": {"ωB97M-V": 6.17, "PBE0-D3(BJ)": 6.13, "r²SCAN-D4": 6.77, "B2GP-PLYP-D3(BJ)": 7.29, "CCSD(T)": 7.0}, "agreement": "They agree on its sign, and span 1.16 eV (19% of ωB97M-V's).", "of_which_eV": {"zero-point": 0.16}}, "the_ion's_relaxation_from_the_neutral's_structure_in_ωB97M-V_eV": -3.97, "the_orbital_that_is_emptied_in_ωB97M-V": {"percent_on": {"N 2p": 48, "V 3d": 29, "C 2p": 16, "H 1s": 4}, "rms_radius_Å": 1.6, "without_that_electron_it_is_a": "doublet"}, "notes": ["V(NtBu)H3⁺ has 1 stretched or broken V–H bond (2.63 Å), 1 new V–C contact at a bonding distance (2.41 Å), 1 new N–H contact at a bonding distance (1.01 Å) and 1 new H–H contact at a bonding distance (0.79 Å).", "A spectrum is unlikely to show the adiabatic value, since that form is so unlike the neutral, and a barrier may lie between them.", "In the search's def2-SVP, the lowest form with the neutral's bonds is a doublet 3.9 eV higher, which may not be a minimum."]}, "attachment": {"vertical_electron_affinity": {"eV": {"ωB97M-V": 1.14, "PBE0-D3(BJ)": 1.04, "r²SCAN-D4": 0.85, "B2GP-PLYP-D3(BJ)": 0.44, "CCSD(T)": 0.87}, "agreement": "They agree on its sign, and span 0.70 eV (61% of ωB97M-V's).", "of_which_eV": {"spin–orbit": 0.0}}, "adiabatic_electron_affinity": {"eV": {"ωB97M-V": 1.84, "PBE0-D3(BJ)": 1.73, "r²SCAN-D4": 1.51, "B2GP-PLYP-D3(BJ)": 1.03, "CCSD(T)": 1.53}, "agreement": "They agree on its sign, and span 0.81 eV (44% of ωB97M-V's).", "of_which_eV": {"zero-point": 0.14, "spin–orbit": 0.0}}, "anion's_vertical_detachment_energy": {"eV": {"ωB97M-V": 2.26, "PBE0-D3(BJ)": 2.14, "r²SCAN-D4": 1.89, "B2GP-PLYP-D3(BJ)": 1.43, "CCSD(T)": 1.88}, "agreement": "They agree on its sign, and span 0.83 eV (37% of ωB97M-V's).", "of_which_eV": {"spin–orbit": 0.0}}, "the_ion's_relaxation_from_the_neutral's_structure_in_ωB97M-V_eV": -0.56, "the_extra_electron's_orbital_in_the_relaxed_anion_in_ωB97M-V": {"percent_on": {"V 3d": 90, "H 1s": 5}, "rms_radius_Å": 1.1, "without_that_electron_it_is_a": "singlet"}}, "breaking": {"a_threshold_is": "The least energy that an electron has to bring, for two parts at rest in their lowest forms. An ion can appear later than that, since no barrier or rate of breaking is calculated, and attachment happens only at the molecule's resonances, which aren't calculated either. A negative threshold means that the step gives out energy. To break a bond into neutrals or an ion pair, an electron usually has to excite the molecule first, which can take several eV more than the energy given. Only the breaks that are listed were calculated, and another, such as one within a ligand or the loss of H2 or HX, may need less.", "breaks": [{"parts": [{"species": "VH3", "name": "vanadium trihydride", "spins": {"VH3": "triplet", "VH3⁺": "quartet", "VH3⁻": "quartet"}, "in_ωB97M-V_eV": {"adiabatic ionisation energy, to VH3⁺ (rearranged)": 6.87, "adiabatic electron affinity": 1.53}, "notes": ["VH3⁺ has 1 new H–H contact at a bonding distance (0.77 Å).", "In the search's def2-SVP, the lowest form with the neutral's bonds is a doublet 2.9 eV higher, which may not be a minimum."]}, {"species": "NtBu", "name": "tert-butylnitrene", "spins": {"NtBu": "triplet", "NtBu⁺": "doublet", "NtBu⁻": "doublet"}, "in_ωB97M-V_eV": {"adiabatic ionisation energy, to NtBu⁺ (rearranged)": 6.0, "adiabatic electron affinity": 0.28}, "notes": ["NtBu⁺ has 1 stretched or broken C–C bond (2.60 Å) and 1 new C–N contact at a bonding distance (1.42 Å)."]}], "thresholds": [{"bond dissociation energy at 0 K": "V(NtBu)H3 → VH3 + NtBu", "eV": {"ωB97M-V": 3.86, "PBE0-D3(BJ)": 3.95, "r²SCAN-D4": 4.45, "B2GP-PLYP-D3(BJ)": 5.21, "CCSD(T)": 4.97}, "agreement": "They agree on its sign, and span 1.35 eV (35% of ωB97M-V's).", "of_which_eV": {"zero-point": -0.23, "spin–orbit": 0.0}}, {"dissociative ionisation": "e⁻ + V(NtBu)H3 → VH3⁺ (rearranged) + NtBu + 2 e⁻", "eV": {"ωB97M-V": 10.72, "PBE0-D3(BJ)": 10.8, "r²SCAN-D4": 11.53, "B2GP-PLYP-D3(BJ)": 11.92, "CCSD(T)": 11.89}, "agreement": "They agree on its sign, and span 1.20 eV (11% of ωB97M-V's).", "of_which_eV": {"zero-point": -0.13, "spin–orbit": 0.0}, "dissociation_energy_of_V(NtBu)H3⁺_into_these_in_ωB97M-V_eV": 4.55}, {"dissociative ionisation": "e⁻ + V(NtBu)H3 → VH3 + NtBu⁺ (rearranged) + 2 e⁻", "eV": {"ωB97M-V": 9.86, "PBE0-D3(BJ)": 9.88, "r²SCAN-D4": 10.36, "B2GP-PLYP-D3(BJ)": 11.22, "CCSD(T)": 11.12}, "agreement": "They agree on its sign, and span 1.36 eV (14% of ωB97M-V's).", "of_which_eV": {"zero-point": -0.23, "spin–orbit": 0.0}, "dissociation_energy_of_V(NtBu)H3⁺_into_these_in_ωB97M-V_eV": 3.68}, {"dissociative attachment": "e⁻ + V(NtBu)H3 → VH3⁻ + NtBu", "eV": {"ωB97M-V": 2.32, "PBE0-D3(BJ)": 2.45, "r²SCAN-D4": 3.04, "B2GP-PLYP-D3(BJ)": 3.78, "CCSD(T)": 3.49}, "agreement": "They agree on its sign, and span 1.46 eV (63% of ωB97M-V's).", "of_which_eV": {"zero-point": -0.31, "spin–orbit": 0.0}, "dissociation_energy_of_V(NtBu)H3⁻_into_these_in_ωB97M-V_eV": 4.16}, {"dissociative attachment": "e⁻ + V(NtBu)H3 → VH3 + NtBu⁻", "eV": {"ωB97M-V": 3.58, "PBE0-D3(BJ)": 3.75, "r²SCAN-D4": 4.17, "B2GP-PLYP-D3(BJ)": 4.97, "CCSD(T)": 4.65}, "agreement": "They agree on its sign, and span 1.39 eV (39% of ωB97M-V's).", "of_which_eV": {"zero-point": -0.31, "spin–orbit": 0.0}, "dissociation_energy_of_V(NtBu)H3⁻_into_these_in_ωB97M-V_eV": 5.42}, {"ion pair": "e⁻ + V(NtBu)H3 → VH3⁻ + NtBu⁺ (rearranged) + e⁻", "eV": {"ωB97M-V": 8.33, "PBE0-D3(BJ)": 8.37, "r²SCAN-D4": 8.94, "B2GP-PLYP-D3(BJ)": 9.78, "CCSD(T)": 9.64}, "agreement": "They agree on its sign, and span 1.45 eV (17% of ωB97M-V's).", "of_which_eV": {"zero-point": -0.31, "spin–orbit": 0.0}}]}, {"parts": [{"species": "V(NtBu)H2", "name": "(tert-butylimido)dihydridovanadium", "spins": {"V(NtBu)H2": "doublet", "V(NtBu)H2⁺": "triplet", "V(NtBu)H2⁻": "triplet"}, "in_ωB97M-V_eV": {"adiabatic ionisation energy, to V(NtBu)H2⁺ (rearranged)": 5.94, "adiabatic electron affinity": 1.67}, "notes": ["V(NtBu)H2⁺ has 1 stretched or broken V–H bond (2.59 Å), 1 new V–C contact at a bonding distance (2.40 Å), 1 new V–H contact at a bonding distance (2.11 Å) and 1 new N–H contact at a bonding distance (1.02 Å).", "In the search's def2-SVP, the lowest form with the neutral's bonds is a triplet 3.4 eV higher, which may not be a minimum."]}, {"species": "H", "name": "hydrogen atom", "spins": {"H": "doublet", "H⁺": "singlet", "H⁻": "singlet"}, "in_ωB97M-V_eV": {"adiabatic ionisation energy": 13.45, "adiabatic electron affinity": 0.76}}], "thresholds": [{"bond dissociation energy at 0 K": "V(NtBu)H3 → V(NtBu)H2 + H", "eV": {"ωB97M-V": 2.21, "PBE0-D3(BJ)": 2.14, "r²SCAN-D4": 2.41, "B2GP-PLYP-D3(BJ)": 2.99, "CCSD(T)": 2.52}, "agreement": "They agree on its sign, and span 0.85 eV (38% of ωB97M-V's).", "of_which_eV": {"zero-point": -0.23, "spin–orbit": 0.0}}, {"dissociative ionisation": "e⁻ + V(NtBu)H3 → V(NtBu)H2⁺ (rearranged) + H + 2 e⁻", "eV": {"ωB97M-V": 8.15, "PBE0-D3(BJ)": 8.05, "r²SCAN-D4": 8.67, "B2GP-PLYP-D3(BJ)": 9.22, "CCSD(T)": 8.92}, "agreement": "They agree on its sign, and span 1.17 eV (14% of ωB97M-V's).", "of_which_eV": {"zero-point": -0.07, "spin–orbit": 0.0}, "dissociation_energy_of_V(NtBu)H3⁺_into_these_in_ωB97M-V_eV": 1.97}, {"dissociative ionisation": "e⁻ + V(NtBu)H3 → V(NtBu)H2 + H⁺ + 2 e⁻", "eV": {"ωB97M-V": 15.66, "PBE0-D3(BJ)": 15.78, "r²SCAN-D4": 16.02, "B2GP-PLYP-D3(BJ)": 16.57, "CCSD(T)": 16.12}, "agreement": "They agree on its sign, and span 0.91 eV (6% of ωB97M-V's).", "of_which_eV": {"zero-point": -0.23, "spin–orbit": 0.0}, "dissociation_energy_of_V(NtBu)H3⁺_into_these_in_ωB97M-V_eV": 9.49}, {"dissociative attachment": "e⁻ + V(NtBu)H3 → V(NtBu)H2⁻ + H", "eV": {"ωB97M-V": 0.54, "PBE0-D3(BJ)": 0.56, "r²SCAN-D4": 1.02, "B2GP-PLYP-D3(BJ)": 1.47, "CCSD(T)": 1.05}, "agreement": "They agree on its sign, and span 0.93 eV (172% of ωB97M-V's).", "of_which_eV": {"zero-point": -0.33, "spin–orbit": 0.0}, "dissociation_energy_of_V(NtBu)H3⁻_into_these_in_ωB97M-V_eV": 2.38}, {"dissociative attachment": "e⁻ + V(NtBu)H3 → V(NtBu)H2 + H⁻", "eV": {"ωB97M-V": 1.45, "PBE0-D3(BJ)": 1.56, "r²SCAN-D4": 1.74, "B2GP-PLYP-D3(BJ)": 2.48, "CCSD(T)": 1.8}, "agreement": "They agree on its sign, and span 1.03 eV (71% of ωB97M-V's).", "of_which_eV": {"zero-point": -0.23, "spin–orbit": 0.0}, "dissociation_energy_of_V(NtBu)H3⁻_into_these_in_ωB97M-V_eV": 3.29}, {"ion pair": "e⁻ + V(NtBu)H3 → V(NtBu)H2⁺ (rearranged) + H⁻ + e⁻", "eV": {"ωB97M-V": 7.38, "PBE0-D3(BJ)": 7.46, "r²SCAN-D4": 7.99, "B2GP-PLYP-D3(BJ)": 8.72, "CCSD(T)": 8.2}, "agreement": "They agree on its sign, and span 1.34 eV (18% of ωB97M-V's).", "of_which_eV": {"zero-point": -0.07, "spin–orbit": 0.0}}]}], "notes": ["In ωB97M-V the lowest dissociative ionisation here is e⁻ + V(NtBu)H3 → V(NtBu)H2⁺ (rearranged) + H + 2 e⁻, at 8.15 eV. It's the lowest in the other methods too.", "Of the thresholds given, the lowest whose ion keeps its own bonds is e⁻ + V(NtBu)H3 → V(NtBu)H2 + H⁺ + 2 e⁻, at 15.66 eV.", "In ωB97M-V the lowest dissociative attachment here is e⁻ + V(NtBu)H3 → V(NtBu)H2⁻ + H, at 0.54 eV. It's the lowest in the other methods too."]}, "structures": [{"species": "V(NtBu)H3", "spin": "singlet", "in_ωB97X-D3(BJ)": {"parts": [{"part": "V", "count": 1, "Hirshfeld_charge_e": 0.41}, {"part": "NtBu", "count": 1, "distances_Å": {"V–N": 1.578}, "Hirshfeld_charge_e": -0.04}, {"part": "H", "count": 3, "distances_Å": {"V–H": 1.639}, "Hirshfeld_charge_e": -0.12}], "angles_degrees": {"H–V–H": [117], "H–V–N": [100]}, "zero_point_energy_eV": 4.007, "atoms_Å": "V 0.000 0.000 0.000; C -0.773 -0.876 3.605; C -0.379 0.462 2.967; C -1.490 1.504 3.144; C 0.951 0.973 3.537; N -0.198 0.241 1.547; H 0.015 -1.627 3.442; H -1.708 -1.252 3.165; H -0.920 -0.749 4.689; H -2.430 1.143 2.701; H -1.658 1.700 4.215; H -1.213 2.449 2.652; H 1.242 1.914 3.047; H 0.854 1.153 4.619; H 1.749 0.233 3.373; H 1.202 -1.114 0.040; H -1.499 -0.533 -0.396; H 0.403 1.517 -0.472"}}, {"species": "V(NtBu)H3⁺", "spin": "doublet", "⟨S²⟩_in_ωB97M-V": 1.63, "starts_relaxed": {"by the learned potential": 24, "by DFT": 4}, "in_ωB97X-D3(BJ)": {"parts": [{"part": "V", "count": 1, "Hirshfeld_charge_e": 0.59, "Hirshfeld_spin": 1.0}, {"part": "NtBu", "count": 1, "distances_Å": {"V–N": 1.8}, "Hirshfeld_charge_e": 0.1, "Hirshfeld_spin": 0.01}, {"part": "H", "count": 1, "distances_Å": {"V–H": 2.631}, "Hirshfeld_charge_e": 0.15, "Hirshfeld_spin": 0.01}, {"part": "H", "count": 1, "distances_Å": {"V–H": 1.959}, "Hirshfeld_charge_e": 0.08, "Hirshfeld_spin": -0.02}, {"part": "H", "count": 1, "distances_Å": {"V–H": 1.932}, "Hirshfeld_charge_e": 0.09, "Hirshfeld_spin": 0.0}], "angles_degrees": {"H–V–H": [23, 77, 89], "H–V–N": [15, 91, 105]}, "zero_point_energy_eV": 4.167, "atoms_Å": "V 0.000 0.000 0.000; C 1.171 -1.643 3.174; C 1.164 -0.342 2.367; C -0.249 0.283 2.382; C 2.191 0.656 2.909; N 1.409 -0.611 0.939; H 2.166 -2.111 3.130; H 0.437 -2.360 2.777; H 0.938 -1.449 4.232; H -1.032 -0.447 2.083; H -0.548 0.638 3.378; H -0.296 1.218 1.763; H 2.168 1.599 2.342; H 2.000 0.878 3.970; H 3.206 0.236 2.831; H 2.305 -1.039 0.730; H 0.324 -0.618 -1.830; H 0.353 -1.283 -1.401"}}, {"species": "V(NtBu)H3⁻", "spin": "doublet", "⟨S²⟩_in_ωB97M-V": 0.77, "starts_relaxed": {"by the learned potential": 24, "by DFT": 3}, "in_ωB97X-D3(BJ)": {"parts": [{"part": "V", "count": 1, "Hirshfeld_charge_e": 0.08, "Hirshfeld_spin": 1.09}, {"part": "NtBu", "count": 1, "distances_Å": {"V–N": 1.648}, "Hirshfeld_charge_e": -0.42, "Hirshfeld_spin": -0.1}, {"part": "H", "count": 1, "distances_Å": {"V–H": 1.68}, "Hirshfeld_charge_e": -0.19, "Hirshfeld_spin": 0.01}, {"part": "H", "count": 2, "distances_Å": {"V–H": 1.752}, "Hirshfeld_charge_e": -0.24, "Hirshfeld_spin": 0.0}], "angles_degrees": {"H–V–H": [103, 119], "H–V–N": [97, 115]}, "zero_point_energy_eV": 3.866, "atoms_Å": "V 0.000 0.000 0.000; C -0.743 -0.893 3.581; C -0.422 0.490 2.984; C -1.517 1.494 3.387; C 0.942 0.973 3.508; N -0.377 0.393 1.555; H 0.026 -1.614 3.265; H -1.713 -1.248 3.200; H -0.779 -0.860 4.685; H -2.493 1.160 3.002; H -1.584 1.599 4.485; H -1.299 2.482 2.950; H 1.182 1.956 3.074; H 0.949 1.054 4.610; H 1.726 0.267 3.192; H 1.218 -1.102 0.353; H -1.192 -0.978 -0.832; H 0.853 1.243 -0.890"}}], "notes_on_the_results": {"doubts": ["ωB97M-V is 1.31 eV from CCSD(T) for e⁻ + V(NtBu)H3 → VH3⁻ + NtBu⁺ (rearranged) + e⁻ (and over 0.35 eV for the anion's vertical detachment energy, the vertical ionisation energy, the adiabatic ionisation energy and 9 more thresholds), so the main value is unsure.", "CCSD(T) is unsure, since its triples move it by 1.62 eV for e⁻ + V(NtBu)H3 → VH3⁺ (rearranged) + NtBu + 2 e⁻ (and over 0.6 eV for the adiabatic ionisation energy and 8 more thresholds).", "The double hybrid lies 0.86 eV outside the other functionals' range for e⁻ + V(NtBu)H3 → VH3 + NtBu⁺ (rearranged) + 2 e⁻ (and over 0.6 eV for the vertical ionisation energy and 6 more thresholds). Either side may be wrong, as where one determinant describes a species badly.", "In ωB97M-V, V(NtBu)H3⁺ is a mixture of spins (⟨S²⟩ is 1.63, against 0.75 for a pure doublet), and no energy is corrected for that.", "The run of V(NtBu)H3⁺ with spin–orbit coupling didn't converge in its own spin, so its values lack that shift.", "In the reference determinant of B2GP-PLYP-D3(BJ), V(NtBu)H2 is a mixture of spins (⟨S²⟩ is 1.08, against 0.75 for a pure doublet), which makes B2GP-PLYP-D3(BJ) less sure.", "In the reference determinant of B2GP-PLYP-D3(BJ), V(NtBu)H2⁺ is a mixture of spins (⟨S²⟩ is 2.21, against 2.00 for a pure triplet), which makes B2GP-PLYP-D3(BJ) less sure."]}, "run_times": ["ωB97X-D3(BJ) relaxations of a neutral species, with its vibrations, and its single points in four functionals and with spin–orbit coupling, and its ions at that structure, its Hartree–Fock orbitals and its dipole in small fields, in PySCF, 2 runs (17 to 18 atoms): 820 to 1,345 s each on 8 vCPUs (AMD EPYC).", "CCSD(T) in a quadruple-zeta basis, in PySCF, 12 runs (17 to 18 atoms): 504 to 7,477 s each on 16 vCPUs (AMD EPYC, Intel Xeon).", "search over the ions' shapes, conformers and spins, with the learned potential OrbMol-v2, 4 runs (4 to 18 atoms): 32 to 147 s each on 4 vCPUs (AMD EPYC).", "ωB97X-D3(BJ) relaxations of a cation, with its vibrations, and its single points in four functionals and with spin–orbit coupling, in PySCF, 2 runs (17 to 18 atoms): 1,228 to 1,756 s each on 8 vCPUs (AMD EPYC, Intel Xeon).", "ωB97X-D3(BJ) relaxations of an anion, with its vibrations, and its single points in four functionals and with spin–orbit coupling, in PySCF, 2 runs (17 to 18 atoms): 1,363 to 1,962 s each on 8 vCPUs (AMD EPYC).", "ωB97X-D3(BJ) relaxations of a neutral species, with its vibrations, and its single points in four functionals and with spin–orbit coupling, and its ions at that structure, its Hartree–Fock orbitals and its dipole in small fields, in PySCF, 3 runs (1 to 14 atoms): 6 to 732 s each on 4 vCPUs (AMD EPYC).", "CCSD(T) in a quadruple-zeta basis, in PySCF, 6 runs (1 to 4 atoms): 4 to 84 s each on 4 vCPUs (AMD EPYC).", "ωB97X-D3(BJ) relaxations of a cation, with its vibrations, and its single points in four functionals and with spin–orbit coupling, in PySCF, 3 runs (1 to 14 atoms): 4 to 588 s each on 4 vCPUs (AMD EPYC).", "ωB97X-D3(BJ) relaxations of an anion, with its vibrations, and its single points in four functionals and with spin–orbit coupling, in PySCF, 3 runs (1 to 14 atoms): 4 to 656 s each on 4 vCPUs (AMD EPYC).", "search over shapes, conformers and spins, with the learned potential OrbMol-v2 (14 atoms): 24 s on 4 vCPUs (AMD EPYC).", "CCSD(T) in a quadruple-zeta basis, in PySCF, 6 runs (14 atoms): 559 to 909 s each on 8 vCPUs (AMD EPYC, Intel Xeon)."]}